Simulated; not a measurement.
{"formula": "Zr8C2N3", "space_group": "C2/m", "property": "surface energy and work function", "of": {"face": "(1 1 0)", "termination": "2 Zr, with CN at 0.69 Å beneath it as cut"}, "method": {"name": "r²SCAN on a slab", "program": "dft", "known_error": "In our r²SCAN tests, work functions were 0.2 eV too low on average and up to 0.7 (37 faces of 16 crystals), and five elements' mean surface energies within 21% of measurement; compounds' are untested."}, "notes": ["The surface stress is rough: in our test on one face of a metal, it went from 0.8 to 1.9 N/m with the mesh and the thickness.", "The cut breaks 39.5 Zr–Zr (3.11 to 3.37 Å), 5.6 Zr–C (2.28 Å) and 5.6 Zr–N (2.27 Å) bonds per nm², for the two new faces together.", "The slab is bare and stoichiometric. A learned potential (PET-OMat) chose its cut and starting positions, from which r²SCAN relaxed it. A reconstruction may have been missed, and no other thickness was tried."], "structure": {"cell": {"a": 10.746, "b": 6.576, "c": 5.634, "beta": 91.41}, "sites": [["Zr", "4i", 0.1145, 0, 0.6781], ["Zr", "4i", 0.3803, 0, 0.3384], ["Zr", "8j", 0.1292, 0.2438, 0.1666], ["C", "4i", 0.2595, 0, 1.0009], ["N", "2a", 0, 0, 0], ["N", "4h", 0, 0.2491, 0.5]], "relaxed_in": "r²SCAN", "starting_structure": "a calculated one from the Alexandria database", "slab": {"atoms": 26, "thickness_A": 11.2, "surface_cell": {"a": 5.63, "b": 6.3, "gamma": 88.8}}}, "values": {"surface_energy_J_per_m2": 2.13, "work_function_eV": 2.89, "tensile_surface_stress_averaged_over_directions_N_per_m": 2.3, "outer_atoms_move_out_from_slab_middle_A": {"Zr": -0.18}}, "ground_state": {"method": "r²SCAN", "program": "dft", "energy_above_hull_meV_per_atom": 97, "magnetic_order": "none"}, "run_times": {"this_property": ["The learned potential PET-OMat, first guess at the structure, which DFT may not use (13 atoms): 11 s on 4 vCPUs (Intel Xeon).", "The learned potential PET-OMat, screening and relaxations of candidate slabs, 3 runs (at most 112 atoms): from 57 s (1 face) to 3.0 min (15 faces) on 16 vCPUs (Intel Xeon), summing to 5.3 min.", "r²SCAN relaxation in a fixed cell, 3 runs (cell with vacuum): from 36 s (26 atoms, 42 k-points, 7 steps) to 70 s (26 atoms, 36 k-points, 6 steps) on 16 vCPUs (AMD EPYC), summing to 2.8 min.", "r²SCAN single point, 3 runs: from 33 s (26 atoms, 81 k-points, cell with vacuum) to 72 s (52 atoms, 50 k-points, cell with vacuum) on 16 vCPUs (AMD EPYC), summing to 2.6 min.", "r²SCAN single point, 3 runs: from 52 s (13 atoms, 972 k-points) to 91 s (13 atoms, 1,050 k-points) on 4 vCPUs, summing to 3.6 min.", "r²SCAN relaxation in a fixed cell (26 atoms, 36 k-points, cell with vacuum, 6 steps): 57 s on 16 vCPUs (Intel Xeon).", "r²SCAN single point (26 atoms, 81 k-points, cell with vacuum): 52 s on 16 vCPUs (Intel Xeon).", "Together these used 3.6 vCPU-hours.", "These runs were for 4 cuts of its faces together."]}}